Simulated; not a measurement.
{"formula": "CsIO3", "space_group": "R3m", "property": "Bader charges", "method": {"name": "r²SCAN, with Bader's analysis of the density", "program": "our DFT code", "known_error": "In our tests on over 100 crystals, our DFT code's and VASP's mean charges of an element differed by 0.01 e in the median, and by about 0.3 e at most, in perchlorates, where our DFT code's match a calculation with all the electrons."}, "notes": ["A Bader charge is not an oxidation state: in a salt it's usually smaller, and in an alloy it also counts how the atoms share the space.", "Our own script averages the atoms' charges, and gives any maximum of the density on a bond between two like atoms of a non-metal or metalloid to those atoms.", "The values leave out spin–orbit coupling.", "The remaining notes are on the crystal's structure and ground state.", "The gap in r²SCAN is typically 20 to 30% too narrow, by our tests.", "With spin–orbit coupling a gap in r²SCAN is usually too narrow, so it needn't be nearer the real one than the gap without."], "values": {"mean_charges_e": {"Cs": 0.89, "I": 2.63, "O": -1.17}, "mean_basin_volumes_Å3": {"Cs": 34.3, "I": 17.1, "O": 17.3}}, "structure": {"cell": {"a": 6.632, "c": 8.122}, "sites": [["Cs", "3a", 0, 0, 0], ["I", "3a", 0, 0, 0.4823], ["O", "9b", 0.1399, 0.8601, 0.3787]], "relaxed_in": "r²SCAN", "starting_structure": "a calculated one from the Open Quantum Materials Database"}, "ground_state": {"method": "r²SCAN", "program": "our DFT code", "energy_above_hull_meV_per_atom": 0, "magnetic_order": "none"}, "run_times": {"this_property": ["Our DFT code, r²SCAN single point with Bader charges (5 atoms, 500 k-points): 6 s on 4 vCPUs (AMD EPYC)."]}}